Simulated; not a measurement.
{"formula": "Ni9Zn2Sb", "space_group": "P4/mmm", "property": "Bader charges", "method": {"name": "r²SCAN, with Bader's analysis of the density", "program": "our DFT code", "known_error": "In our tests on over 100 crystals, our DFT code's and VASP's mean charges of an element differed by 0.01 e in the median, and by about 0.3 e at most, in perchlorates, where our DFT code's match a calculation with all the electrons."}, "notes": ["Sites are numbered by element in the order of the structure's list, and are given only where an element's atoms differ by 0.05 e or more.", "A Bader charge is not an oxidation state: in a salt it's usually smaller, and in an alloy it also counts how the atoms share the space.", "Our own script averages the atoms' charges, and gives any maximum of the density on a bond between two like atoms of a non-metal or metalloid to those atoms.", "Electrons between the atoms, as in an electride, count as an atom's unless the density has a maximum there.", "The values leave out spin–orbit coupling.", "The remaining notes are on the crystal's structure and ground state.", "r²SCAN can give a metal moments that are too large, or that the real one lacks, and can choose the wrong order."], "caution": "The crystal's structure or ground state is in some doubt; see the notes after the results.", "structure": {"cell": {"a": 3.615, "c": 10.602}, "sites": [["Ni", "1a", 0, 0, 0], ["Ni", "2e", 0, 0.5, 0.5], ["Ni", "2g", 0, 0, 0.3375], ["Ni", "4i", 0, 0.5, 0.1772], ["Zn", "2h", 0.5, 0.5, 0.3399], ["Sb", "1c", 0.5, 0.5, 0]], "relaxed_in": "r²SCAN", "starting_structure": "a calculated one from the Alexandria database"}, "values": {"mean_charges_e": {"Ni": -0.11, "Zn": 0.32, "Sb": 0.36}, "charges_of_unlike_sites_e": {"Ni1": -0.16, "Ni2": -0.11, "Ni3": -0.08, "Ni4": -0.11}, "mean_basin_volumes_Å3": {"Ni": 11.3, "Zn": 10.6, "Sb": 15.7}}, "ground_state": {"method": "r²SCAN", "program": "our DFT code", "energy_above_hull_meV_per_atom": 21, "magnetic_order": "antiferromagnetic", "kind_of_order_is_decided_in_this_method": false}, "notes_on_the_results": {"notes": ["The remaining notes are on the crystal's structure and ground state.", "The magnetic order is undecided, since the lowest states are too close to rank with confidence."]}, "run_times": {"this_property": ["Our DFT code, r²SCAN single point with Bader charges (24 atoms, 392 k-points, spin-polarised): 96 s on 16 vCPUs (AMD EPYC)."]}}